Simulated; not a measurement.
{"series": "On YF₃(010), one Y atom takes one Br after another", "what_changes": "their number", "about": "These values are gathered from the members' own records, and the series may have further members that aren't given here. A pair of members is compared in the methods that have both. The methods disagree on it if two put it in opposite orders, each by more than any stated margin, and it's otherwise too close to tell if one is within that margin. Signs are counted likewise. A percentage is null where the mean size is within the margin. Agreement between methods doesn't show that they're right.", "quantities": [{"quantity": "the energy to take up the last ligand from its acid, in eV", "methods_and_checks": ["A model of a step in thermal atomic layer etching. Materials and reagents are varied systematically, so this pair needn't be a known or workable etch. Each value is the energy of its equation's right side less the left, so a large positive one is a very unfavourable step. What isn't in square brackets is a gas. Each gas is the one written molecule, though some would condense or form dimers, as those of Al and Ga do strongly. Plane-wave PAW DFT, with no zero-point terms. Learned potentials proposed the structures, r²SCAN+rVV10 converged them, and any other method is a single point on those. RPBE has no dispersion term, so can put a state that dispersion binds, as it does a large adsorbed molecule, far too high. This sort missed our check against the temperatures at which chlorosilanes and TiCl₄ begin to etch fluoride powders, which tests only an order. Over 17 cases, the energy of an atom's whole removal from one flat face in r²SCAN+rVV10 put 28 of 38 like pairs (74%) in the measured order, where the mark was 75% and chance gives 50%. Those cases rest on seven slabs, and no other ligand or sort of surface was tested. With two or more ligands on the atom, one search alone can miss a far lower form. "], "members": [{"member": "1", "note": "[surface] + HBr → [Y with 1 Br] + HF.", "r²SCAN+rVV10": 0.07, "HSE06-D3(BJ)": -0.09, "rev-vdW-DF2": 0.15, "RPBE": 0.33, "ωB97M-V": 0.03}, {"member": "2", "note": "[Y with 1 Br] + HBr → [Y with 2 Br] + HF. With 2 Br, a ligand is mainly bonded to a neighbouring Y atom.", "r²SCAN+rVV10": 0.06, "HSE06-D3(BJ)": -0.1, "rev-vdW-DF2": 0.14, "RPBE": 0.36, "ωB97M-V": 0.01}, {"member": "3", "note": "[Y with 2 Br] + HBr → [Y with 3 Br] + HF. With 2 Br, a ligand is mainly bonded to a neighbouring Y atom. With 3 Br, a ligand is mainly bonded to a neighbouring Y atom.", "r²SCAN+rVV10": 0.12, "HSE06-D3(BJ)": -0.06, "rev-vdW-DF2": 0.19, "RPBE": 0.42, "ωB97M-V": 0.06}], "agreement": {"margin": 0.03, "all methods but RPBE": {"on_each_member's_sign": {"agree": 0, "disagree": 3}, "on_each_pair's_order": {"agree": 1, "disagree": 0, "too_close_to_tell": 2}}, "all methods": {"on_each_member's_sign": {"agree": 0, "disagree": 3}, "on_each_pair's_order": {"agree": 1, "disagree": 0, "too_close_to_tell": 2}}, "HSE06-D3(BJ) against r²SCAN+rVV10": {"on_each_member's_sign": {"agree": 0, "disagree": 3}, "on_each_pair's_order": {"agree": 1, "disagree": 0, "too_close_to_tell": 2}, "mean_difference": -0.167, "mean_absolute_difference_as_percent_of_the_mean_size": 200.0, "mean_absolute_difference_in_changes_between_members_as_percent_of_their_mean_size": 33.3}, "rev-vdW-DF2 against r²SCAN+rVV10": {"on_each_member's_sign": {"agree": 3, "disagree": 0}, "on_each_pair's_order": {"agree": 2, "disagree": 0, "too_close_to_tell": 1}, "mean_difference": 0.0767, "mean_absolute_difference_as_percent_of_the_mean_size": 92.0, "mean_absolute_difference_in_changes_between_members_as_percent_of_their_mean_size": 16.7}, "ωB97M-V against r²SCAN+rVV10": {"on_each_member's_sign": {"agree": 1, "disagree": 0, "too_close_to_tell": 2}, "on_each_pair's_order": {"agree": 1, "disagree": 0, "too_close_to_tell": 2}, "mean_difference": -0.05, "mean_absolute_difference_as_percent_of_the_mean_size": 60.0, "mean_absolute_difference_in_changes_between_members_as_percent_of_their_mean_size": 33.3}, "RPBE against r²SCAN+rVV10": {"on_each_member's_sign": {"agree": 3, "disagree": 0}, "on_each_pair's_order": {"agree": 2, "disagree": 0, "too_close_to_tell": 1}, "mean_difference": 0.287, "mean_absolute_difference_as_percent_of_the_mean_size": 344.0, "mean_absolute_difference_in_changes_between_members_as_percent_of_their_mean_size": 66.7}}}, {"quantity": "the energy for the atom to leave with its ligands, in eV", "methods_and_checks": ["A model of a step in thermal atomic layer etching. Materials and reagents are varied systematically, so this pair needn't be a known or workable etch. Each value is the energy of its equation's right side less the left, so a large positive one is a very unfavourable step. What isn't in square brackets is a gas. Each gas is the one written molecule, though some would condense or form dimers, as those of Al and Ga do strongly. Plane-wave PAW DFT, with no zero-point terms. Learned potentials proposed the structures, r²SCAN+rVV10 converged them, and any other method is a single point on those. RPBE has no dispersion term, so can put a state that dispersion binds, as it does a large adsorbed molecule, far too high. This sort missed our check against the temperatures at which chlorosilanes and TiCl₄ begin to etch fluoride powders, which tests only an order. Over 17 cases, the energy of an atom's whole removal from one flat face in r²SCAN+rVV10 put 28 of 38 like pairs (74%) in the measured order, where the mark was 75% and chance gives 50%. Those cases rest on seven slabs, and no other ligand or sort of surface was tested. With two or more ligands on the atom, one search alone can miss a far lower form. "], "members": [{"member": "1", "note": "[Y with 1 Br] → [vacancy] + YF₂Br.", "r²SCAN+rVV10": 6.43, "HSE06-D3(BJ)": 5.92, "rev-vdW-DF2": 5.48, "RPBE": 3.18, "ωB97M-V": 6.56}, {"member": "2", "note": "[Y with 2 Br] → [vacancy] + YFBr₂. With 2 Br, a ligand is mainly bonded to a neighbouring Y atom.", "r²SCAN+rVV10": 6.37, "HSE06-D3(BJ)": 5.95, "rev-vdW-DF2": 5.42, "RPBE": 2.89, "ωB97M-V": 6.55}, {"member": "3", "note": "[Y with 3 Br] → [vacancy] + YBr₃. With 3 Br, a ligand is mainly bonded to a neighbouring Y atom.", "r²SCAN+rVV10": 6.29, "HSE06-D3(BJ)": 5.97, "rev-vdW-DF2": 5.34, "RPBE": 2.57, "ωB97M-V": 6.54}], "agreement": {"margin": 0.03, "all methods but RPBE": {"on_each_member's_sign": {"agree": 3, "disagree": 0}, "on_each_pair's_order": {"agree": 0, "disagree": 1, "too_close_to_tell": 2}}, "all methods": {"on_each_member's_sign": {"agree": 3, "disagree": 0}, "on_each_pair's_order": {"agree": 0, "disagree": 1, "too_close_to_tell": 2}}, "HSE06-D3(BJ) against r²SCAN+rVV10": {"on_each_member's_sign": {"agree": 3, "disagree": 0}, "on_each_pair's_order": {"agree": 0, "disagree": 1, "too_close_to_tell": 2}, "mean_difference": -0.417, "mean_absolute_difference_as_percent_of_the_mean_size": 6.5, "mean_absolute_difference_in_changes_between_members_as_percent_of_their_mean_size": 135.7}, "rev-vdW-DF2 against r²SCAN+rVV10": {"on_each_member's_sign": {"agree": 3, "disagree": 0}, "on_each_pair's_order": {"agree": 3, "disagree": 0}, "mean_difference": -0.95, "mean_absolute_difference_as_percent_of_the_mean_size": 14.9, "mean_absolute_difference_in_changes_between_members_as_percent_of_their_mean_size": 0.0}, "ωB97M-V against r²SCAN+rVV10": {"on_each_member's_sign": {"agree": 3, "disagree": 0}, "on_each_pair's_order": {"agree": 0, "disagree": 0, "too_close_to_tell": 3}, "mean_difference": 0.187, "mean_absolute_difference_as_percent_of_the_mean_size": 2.9, "mean_absolute_difference_in_changes_between_members_as_percent_of_their_mean_size": 85.7}, "RPBE against r²SCAN+rVV10": {"on_each_member's_sign": {"agree": 3, "disagree": 0}, "on_each_pair's_order": {"agree": 3, "disagree": 0}, "mean_difference": -3.48, "mean_absolute_difference_as_percent_of_the_mean_size": 54.7, "mean_absolute_difference_in_changes_between_members_as_percent_of_their_mean_size": 335.7}}}, {"quantity": "the energy of the whole removal from this site, in eV", "methods_and_checks": ["A model of a step in thermal atomic layer etching. Materials and reagents are varied systematically, so this pair needn't be a known or workable etch. Each value is the energy of its equation's right side less the left, so a large positive one is a very unfavourable step. What isn't in square brackets is a gas. Each gas is the one written molecule, though some would condense or form dimers, as those of Al and Ga do strongly. Plane-wave PAW DFT, with no zero-point terms. Learned potentials proposed the structures, r²SCAN+rVV10 converged them, and any other method is a single point on those. RPBE has no dispersion term, so can put a state that dispersion binds, as it does a large adsorbed molecule, far too high. This sort missed our check against the temperatures at which chlorosilanes and TiCl₄ begin to etch fluoride powders, which tests only an order. Over 17 cases, the energy of an atom's whole removal from one flat face in r²SCAN+rVV10 put 28 of 38 like pairs (74%) in the measured order, where the mark was 75% and chance gives 50%. Those cases rest on seven slabs, and no other ligand or sort of surface was tested. With two or more ligands on the atom, one search alone can miss a far lower form. "], "members": [{"member": "1", "note": "[surface] + HBr → [vacancy] + YF₂Br + HF.", "r²SCAN+rVV10": 6.5, "HSE06-D3(BJ)": 5.84, "rev-vdW-DF2": 5.63, "RPBE": 3.51, "ωB97M-V": 6.59}, {"member": "2", "note": "[surface] + 2 HBr → [vacancy] + YFBr₂ + 2 HF.", "r²SCAN+rVV10": 6.5, "HSE06-D3(BJ)": 5.77, "rev-vdW-DF2": 5.7, "RPBE": 3.58, "ωB97M-V": 6.59}, {"member": "3", "note": "[surface] + 3 HBr → [vacancy] + YBr₃ + 3 HF.", "r²SCAN+rVV10": 6.54, "HSE06-D3(BJ)": 5.73, "rev-vdW-DF2": 5.81, "RPBE": 3.68, "ωB97M-V": 6.65}], "agreement": {"margin": 0.03, "all methods but RPBE": {"on_each_member's_sign": {"agree": 3, "disagree": 0}, "on_each_pair's_order": {"agree": 0, "disagree": 3}}, "all methods": {"on_each_member's_sign": {"agree": 3, "disagree": 0}, "on_each_pair's_order": {"agree": 0, "disagree": 3}}, "HSE06-D3(BJ) against r²SCAN+rVV10": {"on_each_member's_sign": {"agree": 3, "disagree": 0}, "on_each_pair's_order": {"agree": 0, "disagree": 2, "too_close_to_tell": 1}, "mean_difference": -0.733, "mean_absolute_difference_as_percent_of_the_mean_size": 11.3, "mean_absolute_difference_in_changes_between_members_as_percent_of_their_mean_size": null}, "rev-vdW-DF2 against r²SCAN+rVV10": {"on_each_member's_sign": {"agree": 3, "disagree": 0}, "on_each_pair's_order": {"agree": 2, "disagree": 0, "too_close_to_tell": 1}, "mean_difference": -0.8, "mean_absolute_difference_as_percent_of_the_mean_size": 12.3, "mean_absolute_difference_in_changes_between_members_as_percent_of_their_mean_size": null}, "ωB97M-V against r²SCAN+rVV10": {"on_each_member's_sign": {"agree": 3, "disagree": 0}, "on_each_pair's_order": {"agree": 2, "disagree": 0, "too_close_to_tell": 1}, "mean_difference": 0.0967, "mean_absolute_difference_as_percent_of_the_mean_size": 1.5, "mean_absolute_difference_in_changes_between_members_as_percent_of_their_mean_size": null}, "RPBE against r²SCAN+rVV10": {"on_each_member's_sign": {"agree": 3, "disagree": 0}, "on_each_pair's_order": {"agree": 2, "disagree": 0, "too_close_to_tell": 1}, "mean_difference": -2.92, "mean_absolute_difference_as_percent_of_the_mean_size": 44.9, "mean_absolute_difference_in_changes_between_members_as_percent_of_their_mean_size": null}}}, {"quantity": "the energy of the whole removal from the bulk crystal, in eV", "methods_and_checks": ["A model of a step in thermal atomic layer etching. Materials and reagents are varied systematically, so this pair needn't be a known or workable etch. Each value is the energy of its equation's right side less the left, so a large positive one is a very unfavourable step. What isn't in square brackets is a gas. Each gas is the one written molecule, though some would condense or form dimers, as those of Al and Ga do strongly. Plane-wave PAW DFT, with no zero-point terms. Learned potentials proposed the structures, r²SCAN+rVV10 converged them, and any other method is a single point on those. RPBE has no dispersion term, so can put a state that dispersion binds, as it does a large adsorbed molecule, far too high. This sort missed our check against the temperatures at which chlorosilanes and TiCl₄ begin to etch fluoride powders, which tests only an order. Over 17 cases, the energy of an atom's whole removal from one flat face in r²SCAN+rVV10 put 28 of 38 like pairs (74%) in the measured order, where the mark was 75% and chance gives 50%. Those cases rest on seven slabs, and no other ligand or sort of surface was tested. With two or more ligands on the atom, one search alone can miss a far lower form. "], "members": [{"member": "1", "note": "[Y's share of the crystal] + HBr → YF₂Br + HF.", "r²SCAN+rVV10": 4.75, "HSE06-D3(BJ)": 4.37, "rev-vdW-DF2": 4.15, "RPBE": 2.62, "ωB97M-V": 4.75}, {"member": "2", "note": "[Y's share of the crystal] + 2 HBr → YFBr₂ + 2 HF.", "r²SCAN+rVV10": 4.75, "HSE06-D3(BJ)": 4.3, "rev-vdW-DF2": 4.22, "RPBE": 2.68, "ωB97M-V": 4.76}, {"member": "3", "note": "[Y's share of the crystal] + 3 HBr → YBr₃ + 3 HF.", "r²SCAN+rVV10": 4.79, "HSE06-D3(BJ)": 4.26, "rev-vdW-DF2": 4.33, "RPBE": 2.79, "ωB97M-V": 4.81}], "agreement": {"margin": 0.03, "all methods but RPBE": {"on_each_member's_sign": {"agree": 3, "disagree": 0}, "on_each_pair's_order": {"agree": 0, "disagree": 3}}, "all methods": {"on_each_member's_sign": {"agree": 3, "disagree": 0}, "on_each_pair's_order": {"agree": 0, "disagree": 3}}, "HSE06-D3(BJ) against r²SCAN+rVV10": {"on_each_member's_sign": {"agree": 3, "disagree": 0}, "on_each_pair's_order": {"agree": 0, "disagree": 2, "too_close_to_tell": 1}, "mean_difference": -0.453, "mean_absolute_difference_as_percent_of_the_mean_size": 9.5, "mean_absolute_difference_in_changes_between_members_as_percent_of_their_mean_size": null}, "rev-vdW-DF2 against r²SCAN+rVV10": {"on_each_member's_sign": {"agree": 3, "disagree": 0}, "on_each_pair's_order": {"agree": 2, "disagree": 0, "too_close_to_tell": 1}, "mean_difference": -0.53, "mean_absolute_difference_as_percent_of_the_mean_size": 11.1, "mean_absolute_difference_in_changes_between_members_as_percent_of_their_mean_size": null}, "ωB97M-V against r²SCAN+rVV10": {"on_each_member's_sign": {"agree": 3, "disagree": 0}, "on_each_pair's_order": {"agree": 2, "disagree": 0, "too_close_to_tell": 1}, "mean_difference": 0.01, "mean_absolute_difference_as_percent_of_the_mean_size": 0.2, "mean_absolute_difference_in_changes_between_members_as_percent_of_their_mean_size": null}, "RPBE against r²SCAN+rVV10": {"on_each_member's_sign": {"agree": 3, "disagree": 0}, "on_each_pair's_order": {"agree": 2, "disagree": 0, "too_close_to_tell": 1}, "mean_difference": -2.07, "mean_absolute_difference_as_percent_of_the_mean_size": 43.4, "mean_absolute_difference_in_changes_between_members_as_percent_of_their_mean_size": null}}}, {"quantity": "the energy to take up the last ligand from another reagent, in eV", "methods_and_checks": ["A model of a step in thermal atomic layer etching. Materials and reagents are varied systematically, so this pair needn't be a known or workable etch. Each value is the energy of its equation's right side less the left, so a large positive one is a very unfavourable step. What isn't in square brackets is a gas. Each gas is the one written molecule, though some would condense or form dimers, as those of Al and Ga do strongly. Plane-wave PAW DFT, with no zero-point terms. Learned potentials proposed the structures, r²SCAN+rVV10 converged them, and any other method is a single point on those. RPBE has no dispersion term, so can put a state that dispersion binds, as it does a large adsorbed molecule, far too high. This sort missed our check against the temperatures at which chlorosilanes and TiCl₄ begin to etch fluoride powders, which tests only an order. Over 17 cases, the energy of an atom's whole removal from one flat face in r²SCAN+rVV10 put 28 of 38 like pairs (74%) in the measured order, where the mark was 75% and chance gives 50%. Those cases rest on seven slabs, and no other ligand or sort of surface was tested. With two or more ligands on the atom, one search alone can miss a far lower form. "], "members": [{"member": "1", "note": "[surface] + SiBr₄ → [Y with 1 Br] + SiFBr₃.", "r²SCAN+rVV10": -0.48, "HSE06-D3(BJ)": -0.49, "rev-vdW-DF2": -0.33, "RPBE": -0.13, "ωB97M-V": -0.5}, {"member": "2", "note": "[Y with 1 Br] + SiBr₄ → [Y with 2 Br] + SiFBr₃. With 2 Br, a ligand is mainly bonded to a neighbouring Y atom.", "r²SCAN+rVV10": -0.49, "HSE06-D3(BJ)": -0.5, "rev-vdW-DF2": -0.34, "RPBE": -0.1, "ωB97M-V": -0.52}, {"member": "3", "note": "[Y with 2 Br] + SiBr₄ → [Y with 3 Br] + SiFBr₃. With 2 Br, a ligand is mainly bonded to a neighbouring Y atom. With 3 Br, a ligand is mainly bonded to a neighbouring Y atom.", "r²SCAN+rVV10": -0.43, "HSE06-D3(BJ)": -0.46, "rev-vdW-DF2": -0.29, "RPBE": -0.04, "ωB97M-V": -0.47}], "agreement": {"margin": 0.03, "all methods but RPBE": {"on_each_member's_sign": {"agree": 3, "disagree": 0}, "on_each_pair's_order": {"agree": 1, "disagree": 0, "too_close_to_tell": 2}}, "all methods": {"on_each_member's_sign": {"agree": 3, "disagree": 0}, "on_each_pair's_order": {"agree": 1, "disagree": 0, "too_close_to_tell": 2}}, "HSE06-D3(BJ) against r²SCAN+rVV10": {"on_each_member's_sign": {"agree": 3, "disagree": 0}, "on_each_pair's_order": {"agree": 1, "disagree": 0, "too_close_to_tell": 2}, "mean_difference": -0.0167, "mean_absolute_difference_as_percent_of_the_mean_size": 3.6, "mean_absolute_difference_in_changes_between_members_as_percent_of_their_mean_size": 33.3}, "rev-vdW-DF2 against r²SCAN+rVV10": {"on_each_member's_sign": {"agree": 3, "disagree": 0}, "on_each_pair's_order": {"agree": 2, "disagree": 0, "too_close_to_tell": 1}, "mean_difference": 0.147, "mean_absolute_difference_as_percent_of_the_mean_size": 31.4, "mean_absolute_difference_in_changes_between_members_as_percent_of_their_mean_size": 16.7}, "ωB97M-V against r²SCAN+rVV10": {"on_each_member's_sign": {"agree": 3, "disagree": 0}, "on_each_pair's_order": {"agree": 1, "disagree": 0, "too_close_to_tell": 2}, "mean_difference": -0.03, "mean_absolute_difference_as_percent_of_the_mean_size": 6.4, "mean_absolute_difference_in_changes_between_members_as_percent_of_their_mean_size": 33.3}, "RPBE against r²SCAN+rVV10": {"on_each_member's_sign": {"agree": 3, "disagree": 0}, "on_each_pair's_order": {"agree": 2, "disagree": 0, "too_close_to_tell": 1}, "mean_difference": 0.377, "mean_absolute_difference_as_percent_of_the_mean_size": 80.7, "mean_absolute_difference_in_changes_between_members_as_percent_of_their_mean_size": 66.7}}}, {"quantity": "the energy of the whole removal from this site by that reagent, in eV", "methods_and_checks": ["A model of a step in thermal atomic layer etching. Materials and reagents are varied systematically, so this pair needn't be a known or workable etch. Each value is the energy of its equation's right side less the left, so a large positive one is a very unfavourable step. What isn't in square brackets is a gas. Each gas is the one written molecule, though some would condense or form dimers, as those of Al and Ga do strongly. Plane-wave PAW DFT, with no zero-point terms. Learned potentials proposed the structures, r²SCAN+rVV10 converged them, and any other method is a single point on those. RPBE has no dispersion term, so can put a state that dispersion binds, as it does a large adsorbed molecule, far too high. This sort missed our check against the temperatures at which chlorosilanes and TiCl₄ begin to etch fluoride powders, which tests only an order. Over 17 cases, the energy of an atom's whole removal from one flat face in r²SCAN+rVV10 put 28 of 38 like pairs (74%) in the measured order, where the mark was 75% and chance gives 50%. Those cases rest on seven slabs, and no other ligand or sort of surface was tested. With two or more ligands on the atom, one search alone can miss a far lower form. "], "members": [{"member": "1", "note": "[surface] + SiBr₄ → [vacancy] + YF₂Br + SiFBr₃.", "r²SCAN+rVV10": 5.95, "HSE06-D3(BJ)": 5.44, "rev-vdW-DF2": 5.15, "RPBE": 3.05, "ωB97M-V": 6.06}, {"member": "2", "note": "[surface] + 2 SiBr₄ → [vacancy] + YFBr₂ + 2 SiFBr₃.", "r²SCAN+rVV10": 5.4, "HSE06-D3(BJ)": 4.96, "rev-vdW-DF2": 4.74, "RPBE": 2.66, "ωB97M-V": 5.52}, {"member": "3", "note": "[surface] + 3 SiBr₄ → [vacancy] + YBr₃ + 3 SiFBr₃.", "r²SCAN+rVV10": 4.89, "HSE06-D3(BJ)": 4.52, "rev-vdW-DF2": 4.37, "RPBE": 2.31, "ωB97M-V": 5.04}], "agreement": {"margin": 0.03, "all methods but RPBE": {"on_each_member's_sign": {"agree": 3, "disagree": 0}, "on_each_pair's_order": {"agree": 3, "disagree": 0}}, "all methods": {"on_each_member's_sign": {"agree": 3, "disagree": 0}, "on_each_pair's_order": {"agree": 3, "disagree": 0}}, "HSE06-D3(BJ) against r²SCAN+rVV10": {"on_each_member's_sign": {"agree": 3, "disagree": 0}, "on_each_pair's_order": {"agree": 3, "disagree": 0}, "mean_difference": -0.44, "mean_absolute_difference_as_percent_of_the_mean_size": 8.1, "mean_absolute_difference_in_changes_between_members_as_percent_of_their_mean_size": 13.2}, "rev-vdW-DF2 against r²SCAN+rVV10": {"on_each_member's_sign": {"agree": 3, "disagree": 0}, "on_each_pair's_order": {"agree": 3, "disagree": 0}, "mean_difference": -0.66, "mean_absolute_difference_as_percent_of_the_mean_size": 12.2, "mean_absolute_difference_in_changes_between_members_as_percent_of_their_mean_size": 26.4}, "ωB97M-V against r²SCAN+rVV10": {"on_each_member's_sign": {"agree": 3, "disagree": 0}, "on_each_pair's_order": {"agree": 3, "disagree": 0}, "mean_difference": 0.127, "mean_absolute_difference_as_percent_of_the_mean_size": 2.3, "mean_absolute_difference_in_changes_between_members_as_percent_of_their_mean_size": 3.8}, "RPBE against r²SCAN+rVV10": {"on_each_member's_sign": {"agree": 3, "disagree": 0}, "on_each_pair's_order": {"agree": 3, "disagree": 0}, "mean_difference": -2.74, "mean_absolute_difference_as_percent_of_the_mean_size": 50.6, "mean_absolute_difference_in_changes_between_members_as_percent_of_their_mean_size": 30.2}}}]}